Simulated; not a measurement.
{"formula": "Sr3ZnPtO6", "space_group": "R-3c", "property": "phonon spectrum", "method": {"name": "harmonic phonons by finite displacements in r²SCAN", "program": "The DFT code for the forces and phonopy 4.13 for the interpolation, with our own scripts for the force constants and sums", "known_error": "In our tests of r²SCAN on insulators without moments, the highest optical frequency at Γ, without any longitudinal shift, was typically 1.3% from the measured one (91 crystals) and the entropy at 298 K 1.2% (62), with nine in ten within about 6 and 4%, but one soft polar mode was 30% too low."}, "notes": ["The force constants are from frozen waves at 4 distinct wavevectors, on a superlattice that is at least 13 Å across.", "The LO–TO splitting is from Born charges and ε∞ found by perturbation theory with r²SCAN.", "The optical frequencies at Γ are without the shift of the longitudinal modes.", "The sums over the modes are given whether or not the crystal survives to each temperature, and leave out anharmonicity and thermal expansion.", "An instability between the calculated wavevectors could be missed, as could a weak one to a uniform strain.", "The Debye temperature is that of a Debye spectrum with the same mean frequency, and can lie far from the usual one, which rests on the sound waves.", "The dispersion's lines are in the reciprocal axes of the conventional cell, and run from Γ up to the wave that doubles the primitive cell. A point with * is interpolated, which is least sure for the lowest branches, and can make a real mode imaginary. At ζ = 0 the longitudinal modes have their shift for that direction.", "Wavevectors q are in the reciprocal axes of the conventional cell.", "The values leave out spin–orbit coupling.", "The remaining notes are on the crystal's structure and ground state.", "In our tests on compounds of Rh, Ir, Pd, Pt or Au with oxygen or a halogen, the gap in r²SCAN was typically 30 to 50% narrower than HSE06's, which may itself be too wide."], "structure": {"cell": {"a": 9.602, "c": 11.245}, "sites": [["Sr", "18e", 0.3644, 0, 0.25], ["Zn", "6a", 0, 0, 0.25], ["Pt", "6b", 0, 0, 0], ["O", "36f", 0.0202, 0.1727, 0.3861]], "relaxed_in": "r²SCAN", "starting_structure": "a measured one from the Crystallography Open Database"}, "values": {"has_imaginary_modes": false, "highest_frequency_cm-1": 647, "optical_frequencies_at_gamma_cm-1": [106, 106, 115, 117, 117, 119, 122, 124, 124, 125, 125, 128, 128, 132, 148, 148, 157, 166, 168, 168, 171, 171, 183, 183, 191, 198, 198, 207, 216, 216, 224, 224, 225, 277, 279, 279, 305, 317, 317, 319, 332, 332, 365, 365, 370, 370, 373, 381, 381, 418, 463, 531, 537, 537, 568, 574, 574, 604, 604, 619, 619, 623, 634], "highest_longitudinal_frequency_at_gamma_cm-1": 647, "frequencies_at_zone_boundary_cm-1": {"q = (0, 1/2, 1)": [43, 73, 78, 93, 93, 100, 104, 110, 112, 114, 120, 123, 123, 130, 134, 141, 144, 146, 149, 151, 157, 163, 165, 168, 170, 172, 182, 188, 197, 200, 206, 209, 212, 220, 228, 246, 252, 279, 298, 306, 310, 329, 329, 343, 348, 351, 375, 378, 379, 385, 387, 388, 422, 446, 537, 544, 558, 579, 593, 598, 607, 619, 619, 625, 627, 638], "q = (1/2, 0, 1/2)": [69, 69, 80, 80, 106, 106, 112, 112, 117, 117, 121, 121, 130, 130, 137, 137, 140, 140, 147, 147, 158, 158, 168, 168, 175, 175, 180, 180, 195, 195, 206, 206, 212, 212, 239, 239, 287, 287, 302, 302, 314, 314, 336, 336, 354, 354, 359, 359, 382, 382, 386, 386, 443, 443, 550, 550, 555, 555, 588, 588, 612, 612, 627, 627, 631, 631], "q = (0, 0, 3/2)": [95, 95, 95, 95, 108, 108, 108, 108, 110, 110, 123, 123, 125, 125, 125, 125, 154, 154, 154, 154, 163, 163, 166, 166, 166, 166, 182, 182, 182, 182, 190, 190, 195, 195, 232, 232, 308, 308, 308, 308, 308, 308, 345, 345, 345, 345, 361, 361, 381, 381, 381, 381, 437, 437, 575, 575, 575, 575, 581, 581, 616, 616, 616, 616, 633, 633]}, "dispersion_cm-1": {"(ζ, 0, 0)": {"ζ = 0": [0, 0, 0, 106, 106, 115, 117, 118, 119, 122, 124, 125, 125, 126, 128, 132, 134, 148, 148, 157, 166, 168, 171, 171, 177, 183, 191, 198, 198, 207, 216, 216, 218, 224, 224, 225, 277, 279, 279, 305, 317, 319, 332, 332, 343, 365, 365, 370, 370, 373, 381, 404, 418, 463, 531, 537, 542, 568, 574, 604, 604, 619, 619, 623, 634, 647], "ζ = 3/4*": [55, 76, 82, 82, 90, 100, 107, 110, 112, 115, 119, 125, 125, 131, 134, 139, 144, 146, 146, 153, 158, 162, 163, 168, 170, 178, 181, 185, 190, 192, 208, 210, 216, 220, 229, 237, 260, 274, 295, 309, 319, 321, 339, 341, 355, 360, 362, 375, 376, 385, 386, 391, 420, 447, 545, 546, 555, 584, 594, 596, 605, 610, 621, 625, 631, 637], "ζ = 3/2": [43, 73, 78, 93, 93, 100, 104, 110, 112, 114, 120, 123, 123, 130, 134, 141, 144, 146, 149, 151, 157, 163, 165, 168, 170, 172, 182, 188, 197, 200, 206, 209, 212, 220, 228, 246, 252, 279, 298, 306, 310, 329, 329, 343, 348, 351, 375, 378, 379, 385, 387, 388, 422, 446, 537, 544, 558, 579, 593, 598, 607, 619, 619, 625, 627, 638]}, "(ζ, ζ, 0)": {"ζ = 0": [0, 0, 0, 106, 106, 115, 117, 118, 119, 122, 124, 125, 125, 126, 128, 132, 134, 148, 148, 157, 166, 168, 171, 171, 177, 183, 191, 198, 198, 207, 216, 216, 218, 224, 224, 225, 277, 279, 279, 305, 317, 319, 332, 332, 343, 365, 365, 370, 370, 373, 381, 404, 418, 463, 531, 537, 542, 568, 574, 604, 604, 619, 619, 623, 634, 647], "ζ = 1/3*": [46, 67, 83, 96, 99, 103, 105, 108, 115, 117, 119, 125, 126, 130, 132, 134, 140, 141, 146, 148, 157, 166, 168, 170, 174, 177, 179, 191, 198, 205, 210, 211, 213, 219, 228, 235, 261, 286, 298, 298, 313, 324, 337, 341, 349, 349, 369, 371, 381, 382, 388, 391, 422, 452, 538, 544, 553, 574, 590, 597, 604, 618, 620, 624, 633, 640], "ζ = 1/2": [43, 73, 78, 93, 93, 100, 104, 110, 112, 114, 120, 123, 123, 130, 134, 141, 144, 146, 149, 151, 157, 163, 165, 168, 170, 172, 182, 188, 197, 200, 206, 209, 212, 220, 228, 246, 252, 279, 298, 306, 310, 329, 329, 343, 348, 351, 375, 378, 379, 385, 387, 388, 422, 446, 537, 544, 558, 579, 593, 598, 607, 619, 619, 625, 627, 638]}, "(0, 0, ζ)": {"ζ = 0": [0, 0, 0, 106, 106, 115, 117, 117, 122, 124, 124, 125, 125, 125, 128, 128, 134, 148, 148, 157, 166, 168, 168, 171, 171, 183, 183, 191, 198, 198, 207, 216, 216, 224, 225, 272, 277, 279, 279, 305, 317, 317, 319, 332, 332, 365, 365, 370, 370, 381, 381, 404, 418, 463, 537, 537, 568, 574, 574, 604, 604, 619, 619, 623, 631, 634], "ζ = 3/4*": [55, 55, 81, 81, 95, 101, 101, 107, 116, 116, 126, 128, 128, 132, 132, 132, 140, 140, 150, 152, 159, 159, 163, 163, 163, 180, 180, 188, 188, 190, 207, 212, 227, 227, 232, 234, 272, 272, 287, 309, 309, 315, 348, 348, 364, 364, 370, 370, 372, 373, 386, 386, 433, 441, 545, 545, 555, 576, 576, 608, 608, 615, 623, 623, 629, 632], "ζ = 3/2": [95, 95, 95, 95, 108, 108, 108, 108, 110, 110, 123, 123, 125, 125, 125, 125, 154, 154, 154, 154, 163, 163, 166, 166, 166, 166, 182, 182, 182, 182, 190, 190, 195, 195, 232, 232, 308, 308, 308, 308, 308, 308, 345, 345, 345, 345, 361, 361, 381, 381, 381, 381, 437, 437, 575, 575, 575, 575, 581, 581, 616, 616, 616, 616, 633, 633]}}, "density_of_states": {"bin_width_cm-1": 40, "percent_of_modes": [0, 3, 13, 17, 13, 9, 2, 7, 7, 9, 2, 2, 0, 4, 5, 9, 0]}, "mean_frequency_cm-1": 285, "mean_frequency_by_element_cm-1": {"Sr": 147, "Zn": 154, "Pt": 201, "O": 390}, "debye_temperature_of_the_mean_frequency_K": 547, "widest_gap_cm-1": 68, "branch_groups": [{"branches": 52, "range_cm-1": [0, 404], "kinetic_energy_percent": {"O": 44, "Sr": 34, "Zn": 12, "Pt": 10}}, {"branches": 2, "range_cm-1": [418, 463], "kinetic_energy_percent": {"O": 96}}, {"branches": 12, "range_cm-1": [531, 647], "kinetic_energy_percent": {"O": 94}}], "zero_point_energy_meV_per_atom": 53.1, "vibrational_free_energy_meV_per_atom": {"50 K": 53, "100 K": 51, "200 K": 38, "298 K": 18, "600 K": -85, "1000 K": -279}, "vibrational_entropy_J_per_K_mol_atoms": {"50 K": 1.7, "100 K": 6.8, "200 K": 16.6, "298 K": 24.3, "600 K": 40.0, "1000 K": 52.3}, "isochoric_heat_capacity_J_per_K_mol_atoms": {"50 K": 4.2, "100 K": 10.6, "200 K": 17.6, "298 K": 20.7, "600 K": 23.7, "1000 K": 24.5}, "isochoric_specific_heat_at_298_K_J_per_g_K": 0.368, "mean_on_site_force_constant_N_per_m": {"Sr": 124, "Zn": 106, "Pt": 717, "O": 168}, "rms_displacement_along_one_axis_at_298_K_Å": {"Sr": 0.077, "Zn": 0.087, "Pt": 0.056, "O": 0.093}, "rms_displacement_along_one_axis_at_0_K_Å": {"Sr": 0.038, "Zn": 0.044, "Pt": 0.025, "O": 0.059}, "rms_displacement_by_axis_at_298_K_Å": {"Sr": {"c": 0.08, "perpendicular to c": 0.075}, "Zn": {"c": 0.07, "perpendicular to c": 0.094}, "Pt": {"c": 0.053, "perpendicular to c": 0.057}, "O": {"c": 0.097, "perpendicular to c": 0.091}}}, "measured": ["Measured: Debye temperature 396 K (powder, calorimetric, low-temperature heat capacity fit)."], "ground_state": {"method": "r²SCAN", "program": "dft", "energy_above_hull_meV_per_atom": 0, "magnetic_order": "none"}, "notes_on_the_results": {"notes": ["The zone's boundary is listed only where a wave doubles the cell. The softest mode there has 67% of its kinetic energy on O and 33% on Sr. O moves furthest."]}, "run_times": {"this_property": ["r²SCAN single point (22 atoms, 4×4×4 k-mesh): 21 s on 4 vCPUs (AMD EPYC).", "r²SCAN single point, 56 runs: from 10 s (22 atoms, 4×4×4 k-mesh) to 57 s (44 atoms, 32 k-points) on 16 vCPUs (AMD EPYC), summing to 26 min.", "r²SCAN DFPT permittivity and Born charges with their ground state (22 atoms, 32 k-points, further k-points of its own for the field's response): 13 s on 16 vCPUs (AMD EPYC).", "phonopy, phonon spectrum and thermal properties from given force constants (22 atoms): 6 s on 4 vCPUs (Intel Xeon).", "phonopy, phonon density of states from given force constants (22 atoms): 2 s on 4 vCPUs (Intel Xeon).", "phonopy, phonon dispersion from given force constants (22 atoms): 2 s on 4 vCPUs (Intel Xeon).", "Together these used 7.0 vCPU-hours."]}}